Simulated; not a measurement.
{"series": "Br on N's site in different crystals, at a charge of +2, as a scatterer of heat", "what_changes": "the host, in order of its own conductivity", "about": "These values are gathered from the members' own records, and the series may have further members that aren't given here. A pair of members is compared in the methods that have both. The methods disagree on it if two put it in opposite orders, each by more than any stated margin, and it's otherwise too close to tell if one is within that margin. Signs are counted likewise. A percentage is null where the mean size is within the margin. Agreement between methods doesn't show that they're right.", "quantities": [{"quantity": "the thermal resistivity that 1e20 defects per cm³ add at 300 K, in m K/kW", "methods_and_checks": ["Each value is from VASP's force constants in that method, our T-matrix for one defect, and phono3py's Boltzmann equation, with our own sum over the three lowest branches. HSE06 and PBEsol take part of their force constants from r²SCAN, so the three aren't independent. Scattering by free carriers is left out, and for dopants that give them the measured added resistivity is typically four times r²SCAN's. For other impurities r²SCAN's is typically off by a factor of 1.6, either way. Both missed our pass mark of 1.5. Defects nearly always lower the conductivity, so the tally of signs says little here."], "members": [{"member": "GaN", "r²SCAN": 6.31, "HSE06": 6.03, "PBEsol": 6.55}, {"member": "AlN", "r²SCAN": 5.33, "HSE06": 5.4, "PBEsol": 6.04}], "agreement": {"all methods": {"on_each_member's_sign": {"agree": 2, "disagree": 0}, "on_each_pair's_order": {"agree": 1, "disagree": 0}}, "HSE06 against r²SCAN": {"on_each_member's_sign": {"agree": 2, "disagree": 0}, "on_each_pair's_order": {"agree": 1, "disagree": 0}, "mean_difference": -0.105, "mean_absolute_difference_as_percent_of_the_mean_size": 3.0, "mean_absolute_difference_in_changes_between_members_as_percent_of_their_mean_size": 35.7}, "PBEsol against r²SCAN": {"on_each_member's_sign": {"agree": 2, "disagree": 0}, "on_each_pair's_order": {"agree": 1, "disagree": 0}, "mean_difference": 0.475, "mean_absolute_difference_as_percent_of_the_mean_size": 8.2, "mean_absolute_difference_in_changes_between_members_as_percent_of_their_mean_size": 48.0}}}, {"quantity": "the fall in the conductivity, as a mean over directions, at 300 K with 1e20 defects per cm³, in per cent", "methods_and_checks": ["Each value is from VASP's force constants in that method, our T-matrix for one defect, and phono3py's Boltzmann equation, with our own sum over the three lowest branches. HSE06 and PBEsol take part of their force constants from r²SCAN, so the three aren't independent. Scattering by free carriers is left out, and for dopants that give them the measured added resistivity is typically four times r²SCAN's. For other impurities r²SCAN's is typically off by a factor of 1.6, either way. Both missed our pass mark of 1.5. Defects nearly always lower the conductivity, so the tally of signs says little here."], "members": [{"member": "GaN", "r²SCAN": 59.9, "HSE06": 58.6, "PBEsol": 59.1}, {"member": "AlN", "r²SCAN": 64.4, "HSE06": 64.3, "PBEsol": 65.1}], "agreement": {"margin": 1.0, "all methods": {"on_each_member's_sign": {"agree": 2, "disagree": 0}, "on_each_pair's_order": {"agree": 1, "disagree": 0}}, "HSE06 against r²SCAN": {"on_each_member's_sign": {"agree": 2, "disagree": 0}, "on_each_pair's_order": {"agree": 1, "disagree": 0}, "mean_difference": -0.7, "mean_absolute_difference_as_percent_of_the_mean_size": 1.1, "mean_absolute_difference_in_changes_between_members_as_percent_of_their_mean_size": 26.7}, "PBEsol against r²SCAN": {"on_each_member's_sign": {"agree": 2, "disagree": 0}, "on_each_pair's_order": {"agree": 1, "disagree": 0}, "mean_difference": -0.05, "mean_absolute_difference_as_percent_of_the_mean_size": 1.2, "mean_absolute_difference_in_changes_between_members_as_percent_of_their_mean_size": 33.3}}}, {"quantity": "the guest's mean stiffness against being moved alone, as a change in per cent from that of the atom that it replaces", "methods_and_checks": ["Each value is from VASP's force constants in that method, our T-matrix for one defect, and phono3py's Boltzmann equation, with our own sum over the three lowest branches. HSE06 and PBEsol take part of their force constants from r²SCAN, so the three aren't independent. Scattering by free carriers is left out, and for dopants that give them the measured added resistivity is typically four times r²SCAN's. For other impurities r²SCAN's is typically off by a factor of 1.6, either way. Both missed our pass mark of 1.5."], "members": [{"member": "GaN", "r²SCAN": -41.0, "HSE06": -41.0, "PBEsol": -41.0}, {"member": "AlN", "r²SCAN": -38.0, "HSE06": -39.0, "PBEsol": -40.0}], "agreement": {"margin": 2.0, "all methods": {"on_each_member's_sign": {"agree": 2, "disagree": 0}, "on_each_pair's_order": {"agree": 0, "disagree": 0, "too_close_to_tell": 1}}, "HSE06 against r²SCAN": {"on_each_member's_sign": {"agree": 2, "disagree": 0}, "on_each_pair's_order": {"agree": 0, "disagree": 0, "too_close_to_tell": 1}, "mean_difference": -0.5, "mean_absolute_difference_as_percent_of_the_mean_size": 1.3, "mean_absolute_difference_in_changes_between_members_as_percent_of_their_mean_size": 33.3}, "PBEsol against r²SCAN": {"on_each_member's_sign": {"agree": 2, "disagree": 0}, "on_each_pair's_order": {"agree": 0, "disagree": 0, "too_close_to_tell": 1}, "mean_difference": -1.0, "mean_absolute_difference_as_percent_of_the_mean_size": 2.5, "mean_absolute_difference_in_changes_between_members_as_percent_of_their_mean_size": 66.7}}}]}